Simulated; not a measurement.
{"material": "amorphous Al₅₉Si₄₁ oxynitride with 27% N", "family": "amorphous high-κ oxides", "design": {"base": "Al", "second": "Si", "second_percent": 41, "third": null, "third_percent": 0, "fourth": null, "fourth_percent": 0, "nitrogen": 27}, "nominal_atomic_percent": {"Al": 23.58, "N": 16.21, "O": 43.83, "Si": 16.39}, "method": "One cell of this glass, which learned potentials quenched from the melt and DFT then relaxed. One cell's values scatter about the glass's. Springs kept the hot anions from pairing. So fast a quench leaves more disorder than a real glass has, and the composition may really crystallise or unmix. VASP then calculated the cells in r²SCAN+rVV10 at one k-point, without spin. A cell counts as relaxed if no force is over 0.15 eV/Å. A learned potential proposes how the ions follow a strain or a field, and directions in which it slides are pinned. That can leave one cell's modulus a fifth too high. The moduli are Voigt's averages, an upper bound. Neighbours are counted within 1.32 times the cation's usual distance to its three nearest anions, and their means are over the cations. The mean bond length averages each kind of bond's median. The formation energy is from the elements' crystals and molecules, whose runs had their own cutoff and k-meshes, with no correction. The electrons' responses are plain r²SCAN's. The spectrum is of independent electrons on a finer mesh, with the empty bands raised by HSE06's shift. Tauc's line is fitted where α is 30,000 to 200,000 per cm, and no gap is given where it ends well below the cells' lowest transitions. The index is at 633 nm, from ε∞ in a finite field, with that spectrum's dispersion.", "check_against_measurements": {"summary": "Against measurements on dense films and bulk glasses of oxides and oxynitrides, this method's mean error, and its root-mean-square error in a change, were: density 1% low and 5% (45 cases); Young's modulus 18% low and 21% (29 cases); index 1% high and 3% (34 cases); dielectric constant κ 3% low and 37% (76 cases); Tauc gap 13% low and 23% (31 cases, and 1 with no value). Over amorphous materials of all sorts, they were 1% high and 2% for 50 bond lengths, and 1% high and 13% for 53 coordination numbers. No formation energy or thermal conductivity was compared.", "properties": {"density": {"bar": "met", "least_change_taken_as_resolved": "12%"}, "Young's modulus": {"bar": "missed, with an error in a change of 21% (23% among films), against a bar of 11% and 64% for predicting no change", "least_change_taken_as_resolved": "26%"}, "refractive index": {"bar": "missed, with an error in a change of 4.1% among films, against a bar of 3.5% and 19% for predicting no change", "least_change_taken_as_resolved": "7%"}, "dielectric constant κ": {"bar": "missed, with an error in a change of 37% (45% among films), against a bar of 15% and 90% for predicting no change", "least_change_taken_as_resolved": "57%"}, "Tauc gap": {"bar": "missed, with an error in a change of 23%, against a bar of 9% and 39% for predicting no change", "least_change_taken_as_resolved": "26%"}, "mean bond length": {"bar": "missed, with an error in a change of 2.7% among films, against a bar of 2% and 22% for predicting no change", "least_change_taken_as_resolved": "4%"}, "mean coordination number": {"bar": "missed, with an error in a change of 13% (15% among films), against a bar of 10% and 69% for predicting no change", "least_change_taken_as_resolved": "17%"}}}, "atoms_in_the_cell": {"Al": 24, "N": 16, "O": 44, "Si": 16}, "density_g_per_cm3": 2.815, "youngs_modulus_gpa": 140.582, "mean_coordination": 4.125, "mean_bond_length_angstrom": 1.752, "formation_energy_ev_per_atom": -2.552, "bulk_modulus_gpa": 105.672, "shear_modulus_gpa": 54.989, "failures": [], "structure_from_the_learned_potential": {"cubic_cell_side_angstrom": 10.608, "positions_angstrom": {"Al": [[1.591, 10.115, 4.721], [3.521, 1.212, 9.098], [8.364, 0.282, 0.128], [6.229, 6.296, 3.489], [4.186, 0.628, 3.245], [0.752, 2.316, 7.426], [10.121, 1.862, 4.938], [1.446, 7.762, 9.587], [5.811, 2.334, 6.732], [8.348, 5.537, 2.295], [0.268, 4.522, 6.035], [7.999, 3.655, 4.683], [6.266, 2.534, 9.868], [7.485, 7.842, 1.005], [1.598, 7.05, 5.116], [8.775, 4.032, 10.344], [8.115, 2.114, 2.057], [4.888, 7.456, 5.335], [0.878, 8.373, 2.21], [5.96, 5.221, 6.192], [1.526, 10.061, 8.257], [8.529, 1.698, 8.136], [3.089, 8.587, 6.936], [9.152, 9.04, 9.003]], "N": [[8.736, 7.777, 7.777], [4.473, 5.392, 10.148], [6.393, 6.993, 6.341], [10.356, 4.957, 10.252], [0.15, 0.419, 4.126], [6.383, 0.689, 6.015], [7.691, 7.344, 2.815], [1.154, 10.123, 1.742], [4.465, 2.537, 9.869], [8.183, 1.94, 4.052], [3.806, 9.816, 2.198], [1.312, 2.659, 5.719], [0.803, 7.422, 0.667], [3.426, 4.254, 1.433], [9.277, 0.831, 1.584], [10.216, 5.718, 2.459]], "O": [[5.84, 0.997, 3.376], [8.754, 0.165, 8.956], [3.04, 0.703, 4.652], [9.79, 8.96, 2.736], [5.836, 5.648, 1.894], [1.184, 3.415, 2.701], [1.189, 5.361, 4.647], [1.561, 8.379, 3.939], [0.566, 7.22, 6.494], [1.784, 9.734, 6.468], [9.7, 1.826, 6.771], [6.507, 9.211, 7.95], [4.607, 9.126, 6.185], [9.201, 2.697, 9.346], [0.576, 4.068, 7.754], [1.778, 1.198, 8.298], [7.107, 1.561, 0.485], [7.518, 4.999, 3.764], [5.161, 7.926, 3.615], [9.915, 3.751, 4.492], [6.78, 3.637, 5.929], [6.788, 2.078, 8.228], [8.575, 6.396, 0.631], [2.841, 0.142, 10.307], [2.693, 8.699, 8.62], [1.654, 6.228, 8.832], [3.461, 3.117, 3.963], [2.152, 3.752, 9.645], [6.963, 4.254, 9.871], [9.372, 5.451, 6.287], [5.417, 4.717, 7.774], [3.061, 1.578, 2.014], [7.699, 9.814, 4.111], [3.163, 7.19, 5.886], [8.397, 3.796, 1.516], [4.522, 0.338, 7.975], [5.069, 5.68, 4.724], [5.85, 8.428, 1.028], [0.301, 9.115, 9.051], [3.661, 7.101, 1.658], [8.339, 9.062, 0.024], [6.579, 6.798, 9.08], [9.173, 7.837, 5.062], [4.08, 2.55, 6.407]], "Si": [[3.618, 3.898, 10.327], [5.859, 5.345, 9.186], [4.65, 8.375, 2.093], [2.781, 3.16, 2.497], [5.584, 10.183, 7.028], [10.3, 6.182, 0.788], [0.347, 4.604, 3.4], [4.378, 5.691, 1.226], [7.026, 7.663, 7.722], [10.352, 0.014, 2.531], [1.009, 4.819, 9.179], [9.551, 7.074, 6.455], [8.523, 8.46, 3.74], [7.039, 0.666, 4.44], [2.645, 0.041, 1.273], [2.93, 2.321, 5.31]]}}, "structure_relaxed_by_dft": {"cubic_cell_side_angstrom": 10.611, "positions_angstrom": {"Al": [[1.591, 10.119, 4.733], [3.526, 1.213, 9.099], [8.374, 0.285, 0.134], [6.227, 6.289, 3.489], [4.183, 0.646, 3.242], [0.749, 2.315, 7.431], [10.116, 1.865, 4.939], [1.452, 7.756, 9.587], [5.811, 2.336, 6.737], [8.348, 5.538, 2.294], [0.275, 4.516, 6.034], [8.0, 3.659, 4.685], [6.27, 2.531, 9.867], [7.492, 7.846, 1.004], [1.604, 7.049, 5.119], [8.77, 4.038, 10.344], [8.117, 2.116, 2.061], [4.891, 7.453, 5.337], [0.883, 8.372, 2.211], [5.945, 5.214, 6.192], [1.532, 10.059, 8.269], [8.532, 1.698, 8.139], [3.102, 8.586, 6.946], [9.154, 9.044, 9.01]], "N": [[8.737, 7.774, 7.781], [4.472, 5.399, 10.148], [6.388, 6.985, 6.343], [10.352, 4.963, 10.248], [0.149, 0.419, 4.137], [6.392, 0.686, 6.019], [7.688, 7.34, 2.817], [1.152, 10.125, 1.741], [4.47, 2.544, 9.862], [8.192, 1.94, 4.059], [3.815, 9.828, 2.194], [1.305, 2.671, 5.721], [0.821, 7.415, 0.669], [3.433, 4.25, 1.431], [9.282, 0.834, 1.593], [10.215, 5.721, 2.46]], "O": [[5.837, 1.017, 3.383], [8.763, 0.168, 8.963], [3.035, 0.71, 4.652], [9.799, 8.955, 2.742], [5.836, 5.644, 1.894], [1.178, 3.418, 2.698], [1.194, 5.363, 4.644], [1.568, 8.381, 3.941], [0.566, 7.226, 6.489], [1.801, 9.74, 6.478], [9.695, 1.836, 6.77], [6.513, 9.212, 7.957], [4.618, 9.123, 6.186], [9.199, 2.704, 9.347], [0.575, 4.07, 7.754], [1.782, 1.197, 8.295], [7.113, 1.564, 0.486], [7.52, 5.001, 3.763], [5.161, 7.929, 3.619], [9.913, 3.753, 4.488], [6.773, 3.635, 5.922], [6.792, 2.08, 8.226], [8.577, 6.4, 0.636], [2.838, 0.146, 10.305], [2.697, 8.695, 8.629], [1.658, 6.227, 8.823], [3.457, 3.125, 3.966], [2.147, 3.752, 9.658], [6.962, 4.255, 9.875], [9.378, 5.448, 6.283], [5.418, 4.711, 7.777], [3.052, 1.583, 2.013], [7.695, 9.82, 4.088], [3.168, 7.193, 5.887], [8.394, 3.8, 1.516], [4.529, 0.343, 7.976], [5.066, 5.677, 4.718], [5.851, 8.413, 1.027], [0.302, 9.107, 9.053], [3.659, 7.102, 1.669], [8.346, 9.069, 0.031], [6.584, 6.8, 9.084], [9.162, 7.847, 5.071], [4.081, 2.552, 6.405]], "Si": [[3.62, 3.898, 10.325], [5.862, 5.347, 9.19], [4.651, 8.381, 2.096], [2.777, 3.165, 2.498], [5.592, 10.185, 7.03], [10.311, 6.183, 0.789], [0.339, 4.605, 3.402], [4.376, 5.691, 1.224], [7.027, 7.659, 7.722], [10.356, 0.015, 2.541], [1.006, 4.819, 9.177], [9.552, 7.075, 6.459], [8.521, 8.46, 3.736], [7.043, 0.67, 4.441], [2.641, 0.041, 1.272], [2.921, 2.326, 5.312]]}}, "run_times": ["melt and quench on the learned potential PET-MAD-S 1.6 (with VASP's single points, to correct its pressure), 6 runs (98 to 100 atoms): 6,114 to 7,013 s each on 4 vCPUs (AMD EPYC).", "r²SCAN+rVV10 relaxation in VASP, 6 runs (98 to 100 atoms): 169 to 444 s each on 16 vCPUs (AMD EPYC, Intel Xeon).", "r²SCAN response to a field in VASP, 4 runs (100 atoms): 515 to 1,081 s each on 16 vCPUs (AMD EPYC, Intel Xeon).", "r²SCAN+rVV10 force constants in VASP, 4 runs (100 atoms): 372 to 564 s each on 16 vCPUs (AMD EPYC).", "r²SCAN+rVV10 elastic constants in VASP, 6 runs (98 to 100 atoms): 516 to 932 s each on 16 vCPUs (AMD EPYC, Intel Xeon).", "HSE06 levels in VASP, 4 runs (100 atoms): 73 to 157 s each on 16 vCPUs (AMD EPYC, Intel Xeon).", "r²SCAN optical spectrum in VASP, 4 runs (100 atoms): 465 to 658 s each on 16 vCPUs (AMD EPYC)."]}